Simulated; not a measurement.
{"series": "Ions by the loss of NHMe from AlMeₙ(NHMe), in the gas", "what_changes": "the number of Me ligands, n", "about": "These values are gathered from the members' own records, and the series may have further members that aren't given here. A pair of members is compared in the methods that have both. The methods disagree on it if two put it in opposite orders, each by more than any stated margin, and it's otherwise too close to tell if one is within that margin. Signs are counted likewise. A percentage is null where the mean size is within the margin. Agreement between methods doesn't show that they're right.", "quantities": [{"quantity": "the threshold at 0 K of dissociative attachment, with the electron on what is lost, in eV", "methods_and_checks": ["A threshold is the least energy that an electron has to bring for the parts at rest, with no barrier or resonance calculated, and a negative one means that the step gives out energy. Single points in PySCF, in a triple-zeta basis with diffuse functions (quadruple zeta for CCSD(T)), on ωB97X-D3(BJ) structures, with a shared spin–orbit shift and, unless the value is vertical, zero-point energy. A member may never have been made. Each ion has the lowest form that any start reached. Other isomers weren't searched for, and may lie lower. Thresholds of attachment aren't checked against measurements."], "members": [{"member": "e⁻ + AlMe(NHMe) → AlMe + NHMe⁻", "ωB97M-V": 2.12, "PBE0-D3(BJ)": 2.42, "r²SCAN-D4": 2.53, "B2GP-PLYP-D3(BJ)": 2.34, "CCSD(T)": 2.22}, {"member": "e⁻ + AlMe2(NHMe) → AlMe2 + NHMe⁻", "ωB97M-V": 4.03, "PBE0-D3(BJ)": 3.85, "r²SCAN-D4": 3.81, "B2GP-PLYP-D3(BJ)": 3.97, "CCSD(T)": 3.97}], "agreement": {"margin": 0.05, "all methods": {"on_each_member's_sign": {"agree": 2, "disagree": 0}, "on_each_pair's_order": {"agree": 1, "disagree": 0}}, "PBE0-D3(BJ) against ωB97M-V": {"on_each_member's_sign": {"agree": 2, "disagree": 0}, "on_each_pair's_order": {"agree": 1, "disagree": 0}, "mean_difference": 0.06, "mean_absolute_difference_as_percent_of_the_mean_size": 7.8, "mean_absolute_difference_in_changes_between_members_as_percent_of_their_mean_size": 25.1}, "r²SCAN-D4 against ωB97M-V": {"on_each_member's_sign": {"agree": 2, "disagree": 0}, "on_each_pair's_order": {"agree": 1, "disagree": 0}, "mean_difference": 0.095, "mean_absolute_difference_as_percent_of_the_mean_size": 10.2, "mean_absolute_difference_in_changes_between_members_as_percent_of_their_mean_size": 33.0}, "B2GP-PLYP-D3(BJ) against ωB97M-V": {"on_each_member's_sign": {"agree": 2, "disagree": 0}, "on_each_pair's_order": {"agree": 1, "disagree": 0}, "mean_difference": 0.08, "mean_absolute_difference_as_percent_of_the_mean_size": 4.6, "mean_absolute_difference_in_changes_between_members_as_percent_of_their_mean_size": 14.7}, "CCSD(T) against ωB97M-V": {"on_each_member's_sign": {"agree": 2, "disagree": 0}, "on_each_pair's_order": {"agree": 1, "disagree": 0}, "mean_difference": 0.02, "mean_absolute_difference_as_percent_of_the_mean_size": 2.6, "mean_absolute_difference_in_changes_between_members_as_percent_of_their_mean_size": 8.4}}}, {"quantity": "the threshold at 0 K of dissociative ionisation, in eV", "methods_and_checks": ["A threshold is the least energy that an electron has to bring for the parts at rest, with no barrier or resonance calculated, and a negative one means that the step gives out energy. Single points in PySCF, in a triple-zeta basis with diffuse functions (quadruple zeta for CCSD(T)), on ωB97X-D3(BJ) structures, with a shared spin–orbit shift and, unless the value is vertical, zero-point energy. A member may never have been made. Each ion has the lowest form that any start reached. Other isomers weren't searched for, and may lie lower. The check that follows covers only the members that are marked as within it. On 16 measured thresholds of dissociative ionisation (of halomethanes, three hydrides and three carbonyls), ωB97M-V is off by a mean of 0.25 eV (2.1%), which passes the limit of 3% that was set beforehand, as do its trends."], "members": [{"member": "e⁻ + AlMe(NHMe) → AlMe⁺ + NHMe + 2 e⁻", "ωB97M-V": 10.24, "PBE0-D3(BJ)": 10.33, "r²SCAN-D4": 10.34, "B2GP-PLYP-D3(BJ)": 10.38, "CCSD(T)": 10.5}, {"member": "e⁻ + AlMe2(NHMe) → AlMe2⁺ + NHMe + 2 e⁻", "ωB97M-V": 10.42, "PBE0-D3(BJ)": 10.32, "r²SCAN-D4": 10.33, "B2GP-PLYP-D3(BJ)": 10.43, "CCSD(T)": 10.58}], "agreement": {"margin": 0.05, "all methods": {"on_each_member's_sign": {"agree": 2, "disagree": 0}, "on_each_pair's_order": {"agree": 0, "disagree": 0, "too_close_to_tell": 1}}, "PBE0-D3(BJ) against ωB97M-V": {"on_each_member's_sign": {"agree": 2, "disagree": 0}, "on_each_pair's_order": {"agree": 0, "disagree": 0, "too_close_to_tell": 1}, "mean_difference": -0.005, "mean_absolute_difference_as_percent_of_the_mean_size": 0.9, "mean_absolute_difference_in_changes_between_members_as_percent_of_their_mean_size": 105.6}, "r²SCAN-D4 against ωB97M-V": {"on_each_member's_sign": {"agree": 2, "disagree": 0}, "on_each_pair's_order": {"agree": 0, "disagree": 0, "too_close_to_tell": 1}, "mean_difference": 0.005, "mean_absolute_difference_as_percent_of_the_mean_size": 0.9, "mean_absolute_difference_in_changes_between_members_as_percent_of_their_mean_size": 105.6}, "B2GP-PLYP-D3(BJ) against ωB97M-V": {"on_each_member's_sign": {"agree": 2, "disagree": 0}, "on_each_pair's_order": {"agree": 0, "disagree": 0, "too_close_to_tell": 1}, "mean_difference": 0.075, "mean_absolute_difference_as_percent_of_the_mean_size": 0.7, "mean_absolute_difference_in_changes_between_members_as_percent_of_their_mean_size": 72.2}, "CCSD(T) against ωB97M-V": {"on_each_member's_sign": {"agree": 2, "disagree": 0}, "on_each_pair's_order": {"agree": 1, "disagree": 0}, "mean_difference": 0.21, "mean_absolute_difference_as_percent_of_the_mean_size": 2.0, "mean_absolute_difference_in_changes_between_members_as_percent_of_their_mean_size": 55.6}}}]}